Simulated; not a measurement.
{"material": "amorphous Sb₆₀Te₄₀", "family": "selector and phase-change alloys", "design": {"base": "Sb", "second": "Te", "second_percent": 40, "third": null, "third_percent": 0, "fourth": null, "fourth_percent": 0}, "nominal_atomic_percent": {"Sb": 60.0, "Te": 40.0}, "method": "One cell of this glass, which learned potentials quenched from the melt and DFT then relaxed. One cell's values scatter about the glass's. The melts were cooled under a load, which was chosen to bring six trial glasses near their measured densities. So fast a quench leaves more disorder than a real glass has, and the composition may really crystallise or unmix. The cells were relaxed in r²SCAN+rVV10 at one k-point, without spin, first by VASP and then more tightly by our DFT code, which moved this cell's atoms by up to 0.18 Å. The density, the neighbours, the spectrum and HSE06's levels are our DFT code's, of the cells as it left them. The moduli, the formation energy and any dielectric constant are VASP's, of the cells as VASP had left them. A cell counts as relaxed if no force is over 0.15 eV/Å. A learned potential proposes how the ions follow a strain or a field, and directions in which it slides are pinned. That can leave one cell's modulus a fifth too high. The moduli are Voigt's averages, an upper bound. Neighbours are counted within 0.4 Å of the sum of their covalent radii but not across four-membered rings, and their means are over the atoms. The mean bond length averages each kind of bond's median. The formation energy is from the elements' crystals and molecules, whose runs had their own cutoff and k-meshes, with no correction. The electrons' responses are plain r²SCAN's. The spectrum is our DFT code's, of independent electrons on a 2×2×2 mesh, with the empty bands raised by HSE06's shift. Tauc's line is fitted where α is 100,000 to 400,000 per cm. The index is at 1550 nm, from that spectrum alone. The index leaves out the defects' absorption, below the Tauc gap or under 0.25 eV in r²SCAN. A nearly gapless cell's index can be a fifth from the others'. In plain r²SCAN this cell's gap is 0.36 eV at Γ, but 0.09 eV on the spectrum's mesh, so a gap at Γ overstates its band gap.", "check_against_measurements": {"summary": "Against measurements on chalcogenide films and glasses, this method's mean error, and its root-mean-square error in a change, were: density 3% low and 4% (32 cases, and 1 with no value); Young's modulus 14% low and 20% (32 cases); index 7% high and 11% (18 cases); dielectric constant κ 4% high and 24% (8 cases, and 2 with no value); Tauc gap 22% low and 29% (27 cases). Over amorphous materials of all sorts, they were 1% high and 2% for 50 bond lengths, and 1% high and 13% for 53 coordination numbers. Between like materials the Tauc gap did no better than predicting no change. There were too few cases to judge dielectric constant κ. No formation energy or thermal conductivity was compared. The check didn't have our DFT code's relaxation, spectra and levels, so the errors with those are untested.", "properties": {"density": {"bar": "met", "least_change_taken_as_resolved": "10%"}, "Young's modulus": {"bar": "missed, with an error in a change of 20%, against a bar of 13% and 44% for predicting no change", "least_change_taken_as_resolved": "22%"}, "refractive index": {"bar": "missed, with an error in a change of 11%, against a bar of 3.5% and 22% for predicting no change", "least_change_taken_as_resolved": "13%"}, "mean bond length": {"bar": "missed, with an error in a change of 2.7% among films, against a bar of 2% and 22% for predicting no change", "least_change_taken_as_resolved": "4%"}, "mean coordination number": {"bar": "missed, with an error in a change of 13% (15% among films), against a bar of 10% and 69% for predicting no change", "least_change_taken_as_resolved": "17%"}}, "failed": {"Tauc gap, between like materials": "an error in a change of 29%, against a bar of 9% and 24% for predicting no change"}}, "atoms_in_the_cell": {"Sb": 60, "Te": 40}, "density_g_per_cm3": 6.087, "youngs_modulus_gpa": null, "mean_coordination": 2.7, "mean_bond_length_angstrom": 2.905, "formation_energy_ev_per_atom": 0.049, "refractive_index": 5.97, "bulk_modulus_gpa": null, "shear_modulus_gpa": null, "hse06_gap_between_levels_at_gamma_ev": 0.522, "failures": [], "structure_from_the_learned_potential": {"cubic_cell_side_angstrom": 14.834, "positions_angstrom": {"Sb": [[11.387, 12.942, 4.17], [4.054, 1.634, 1.758], [1.363, 0.807, 11.324], [6.751, 12.79, 7.696], [2.324, 2.331, 13.573], [11.708, 8.89, 9.265], [8.953, 5.575, 2.17], [2.883, 12.522, 10.405], [10.369, 8.249, 11.788], [0.01, 7.895, 3.217], [10.448, 13.809, 0.092], [2.149, 6.493, 9.261], [13.6, 12.848, 10.075], [6.464, 14.054, 1.206], [9.316, 12.247, 2.233], [7.48, 12.493, 4.916], [9.755, 11.035, 11.223], [9.789, 1.369, 7.497], [1.08, 13.835, 8.601], [9.321, 8.73, 4.235], [0.149, 1.783, 2.529], [12.29, 0.667, 9.595], [2.251, 5.39, 6.581], [10.484, 9.653, 1.675], [11.759, 6.128, 5.608], [4.977, 1.136, 12.744], [5.416, 0.501, 7.431], [5.027, 5.533, 3.818], [5.305, 11.289, 1.45], [1.786, 10.775, 12.853], [11.731, 2.281, 4.076], [5.71, 10.976, 12.394], [4.254, 13.334, 14.301], [0.336, 14.036, 4.577], [4.951, 5.276, 0.172], [13.003, 8.451, 13.138], [14.454, 3.232, 7.003], [5.172, 6.386, 9.224], [0.707, 11.822, 6.538], [2.285, 9.631, 3.781], [1.657, 9.127, 8.123], [8.283, 6.643, 10.232], [4.092, 10.421, 8.856], [2.445, 3.082, 3.73], [6.633, 3.824, 2.032], [4.804, 3.704, 11.095], [6.051, 7.333, 1.863], [4.808, 14.46, 3.654], [10.479, 4.075, 13.182], [1.905, 14.789, 0.754], [8.791, 1.276, 1.273], [14.008, 11.832, 0.851], [8.684, 0.427, 11.308], [0.274, 5.702, 14.714], [3.287, 7.981, 5.93], [9.231, 6.488, 14.225], [13.719, 6.644, 9.293], [5.94, 8.241, 7.055], [12.106, 4.62, 8.02], [4.907, 4.304, 7.256]], "Te": [[13.089, 0.764, 6.466], [13.681, 4.378, 4.261], [7.154, 9.905, 14.628], [13.298, 5.763, 11.928], [0.549, 9.069, 0.054], [14.274, 2.624, 10.182], [7.122, 6.014, 5.701], [14.27, 2.961, 0.011], [3.774, 8.846, 12.188], [7.319, 10.004, 10.2], [6.649, 9.715, 4.006], [8.062, 2.51, 13.665], [3.562, 8.837, 1.352], [6.295, 1.643, 4.929], [3.189, 2.718, 9.01], [9.316, 0.083, 4.804], [12.746, 14.403, 1.77], [14.584, 13.911, 12.796], [5.153, 14.222, 10.453], [2.01, 5.694, 2.18], [0.007, 9.972, 10.792], [9.605, 7.609, 7.812], [12.882, 11.739, 7.349], [9.8, 11.053, 5.885], [8.176, 12.984, 13.0], [12.375, 6.788, 0.628], [14.19, 7.827, 6.005], [12.912, 10.324, 3.096], [11.962, 11.334, 13.765], [2.042, 12.61, 2.61], [2.358, 0.806, 5.651], [9.698, 3.785, 5.351], [7.253, 2.293, 8.617], [6.68, 6.169, 12.938], [9.601, 4.143, 10.483], [10.867, 3.47, 1.495], [11.332, 0.737, 12.26], [2.425, 4.874, 12.251], [4.138, 11.872, 6.414], [9.528, 13.601, 8.867]]}}, "structure_relaxed_by_dft": {"cubic_cell_side_angstrom": 15.015, "positions_angstrom": {"Sb": [[11.479, 13.119, 4.28], [4.208, 1.51, 1.56], [1.35, 0.926, 11.333], [6.759, 12.875, 7.678], [2.377, 2.275, 13.674], [11.928, 8.842, 9.356], [9.086, 5.776, 2.146], [2.725, 12.655, 10.521], [10.548, 8.458, 11.919], [0.009, 8.154, 3.276], [10.691, 14.094, 0.091], [2.242, 6.625, 9.483], [13.695, 13.169, 10.122], [6.584, 14.41, 1.081], [9.401, 12.567, 2.216], [7.567, 12.601, 4.919], [9.765, 11.159, 11.113], [9.874, 1.377, 7.475], [1.031, 14.005, 8.628], [9.476, 8.925, 4.318], [0.386, 1.764, 2.468], [12.358, 0.767, 9.691], [2.181, 5.498, 6.803], [10.414, 9.936, 1.667], [12.032, 6.238, 5.639], [4.998, 1.052, 12.737], [5.52, 0.486, 7.407], [5.226, 5.517, 3.935], [5.488, 11.358, 1.534], [1.784, 10.894, 13.029], [11.897, 2.343, 4.189], [5.848, 11.159, 12.545], [4.452, 13.232, 14.525], [0.338, 14.128, 4.572], [5.032, 5.377, 0.265], [13.249, 8.606, 13.384], [14.601, 3.274, 7.194], [5.212, 6.434, 9.329], [0.619, 11.951, 6.599], [2.322, 9.845, 4.003], [1.627, 9.239, 8.33], [8.475, 6.851, 10.405], [4.031, 10.562, 9.066], [2.697, 3.013, 3.641], [6.853, 3.947, 2.041], [4.903, 3.601, 11.141], [6.116, 7.394, 1.992], [4.997, 14.568, 3.564], [10.487, 4.093, 13.347], [1.999, 14.871, 0.675], [9.063, 1.398, 1.312], [14.07, 11.959, 0.824], [8.774, 0.31, 11.42], [0.31, 5.812, 0.054], [3.244, 8.094, 6.142], [9.269, 6.554, 14.343], [13.85, 6.635, 9.601], [5.954, 8.318, 7.161], [12.244, 4.743, 8.099], [4.82, 4.363, 7.334]], "Te": [[13.25, 0.844, 6.561], [13.923, 4.358, 4.398], [7.199, 9.904, 14.788], [13.38, 5.853, 12.267], [0.606, 9.14, 0.036], [14.361, 2.713, 10.379], [7.243, 6.122, 5.825], [14.607, 3.011, 0.037], [3.826, 9.064, 12.311], [7.333, 10.011, 10.279], [6.778, 9.769, 4.262], [8.119, 2.498, 13.903], [3.668, 9.013, 1.596], [6.296, 1.672, 4.883], [3.279, 2.62, 9.055], [9.387, 0.087, 4.871], [12.921, 14.545, 1.8], [14.733, 14.158, 12.713], [5.1, 14.215, 10.555], [1.865, 5.869, 2.476], [14.976, 9.987, 11.053], [9.822, 7.539, 7.892], [12.981, 11.922, 7.295], [9.914, 11.257, 5.956], [8.44, 12.944, 13.072], [12.67, 6.826, 0.766], [14.276, 8.055, 6.0], [12.876, 10.477, 3.065], [12.041, 11.497, 13.962], [1.992, 12.72, 2.65], [2.351, 0.816, 5.555], [9.859, 3.841, 5.462], [7.344, 2.277, 8.638], [6.712, 6.156, 13.156], [9.705, 4.286, 10.636], [10.983, 3.58, 1.546], [11.381, 0.9, 12.372], [2.549, 4.811, 12.323], [4.209, 12.007, 6.601], [9.708, 13.86, 9.02]]}}, "structure_as_vasp_had_left_it": {"cubic_cell_side_angstrom": 15.003, "positions_angstrom": {"Sb": [[11.479, 13.126, 4.262], [4.185, 1.546, 1.575], [1.35, 0.885, 11.329], [6.771, 12.875, 7.692], [2.384, 2.268, 13.655], [11.904, 8.825, 9.364], [9.069, 5.736, 2.179], [2.745, 12.649, 10.496], [10.524, 8.461, 11.939], [0.003, 8.126, 3.248], [10.673, 14.083, 0.097], [2.287, 6.671, 9.559], [13.673, 13.086, 10.122], [6.545, 14.391, 1.116], [9.412, 12.519, 2.223], [7.561, 12.606, 4.909], [9.784, 11.202, 11.189], [9.901, 1.353, 7.475], [1.007, 13.972, 8.61], [9.482, 8.91, 4.342], [0.384, 1.761, 2.479], [12.34, 0.73, 9.681], [2.227, 5.406, 6.944], [10.47, 9.889, 1.687], [12.011, 6.224, 5.654], [5.012, 1.105, 12.706], [5.524, 0.507, 7.435], [5.19, 5.531, 3.898], [5.449, 11.395, 1.512], [1.783, 10.91, 12.995], [11.881, 2.331, 4.176], [5.825, 11.128, 12.519], [4.425, 13.266, 14.471], [0.341, 14.088, 4.553], [5.004, 5.424, 0.205], [13.192, 8.611, 13.344], [14.612, 3.234, 7.165], [5.286, 6.465, 9.316], [0.638, 11.886, 6.588], [2.32, 9.836, 3.988], [1.635, 9.244, 8.28], [8.422, 6.807, 10.401], [4.052, 10.555, 9.024], [2.672, 3.084, 3.642], [6.796, 3.938, 1.987], [4.864, 3.651, 11.118], [6.095, 7.434, 1.961], [4.893, 14.603, 3.614], [10.513, 4.088, 13.343], [1.997, 14.877, 0.633], [8.985, 1.351, 1.297], [14.101, 11.926, 0.818], [8.759, 0.354, 11.455], [0.277, 5.799, 15.002], [3.217, 8.02, 6.113], [9.334, 6.565, 14.372], [13.869, 6.625, 9.593], [5.935, 8.351, 7.107], [12.265, 4.713, 8.107], [4.944, 4.362, 7.324]], "Te": [[13.208, 0.798, 6.552], [13.914, 4.353, 4.395], [7.206, 9.942, 14.782], [13.361, 5.817, 12.253], [0.599, 9.204, 0.07], [14.354, 2.681, 10.359], [7.228, 6.119, 5.798], [14.584, 3.008, 0.025], [3.814, 9.028, 12.32], [7.372, 10.021, 10.29], [6.782, 9.77, 4.215], [8.101, 2.513, 13.867], [3.647, 8.991, 1.553], [6.282, 1.697, 4.892], [3.268, 2.633, 9.015], [9.384, 0.1, 4.826], [12.893, 14.564, 1.842], [14.716, 14.111, 12.735], [5.117, 14.223, 10.531], [1.905, 5.822, 2.406], [14.959, 9.983, 11.019], [9.804, 7.507, 7.894], [12.991, 11.814, 7.334], [9.89, 11.261, 5.972], [8.373, 13.003, 13.131], [12.605, 6.848, 0.748], [14.28, 8.027, 5.988], [12.924, 10.466, 3.088], [12.038, 11.448, 13.959], [1.992, 12.678, 2.625], [2.347, 0.788, 5.552], [9.845, 3.829, 5.489], [7.36, 2.298, 8.669], [6.77, 6.213, 13.139], [9.714, 4.267, 10.626], [10.945, 3.56, 1.555], [11.391, 0.899, 12.381], [2.436, 4.815, 12.224], [4.21, 12.024, 6.578], [9.687, 13.816, 9.04]]}}, "notes_on_the_results": {"why_null": "Values of youngs_modulus_gpa, bulk_modulus_gpa and shear_modulus_gpa that aren't known to be sound are left out."}, "run_times": ["melt and quench on a learned NEP in LAMMPS, and an anneal on PET-MAD-S 1.6, 6 runs (100 atoms): 1,214 to 1,377 s each on 4 vCPUs (AMD EPYC).", "r²SCAN+rVV10 relaxation in our DFT code, 6 runs (100 atoms): 82 to 200 s each on 8 vCPUs (Intel Xeon).", "r²SCAN optical spectrum and HSE06 levels in our DFT code, 6 runs (100 atoms): 186 to 379 s each on 16 vCPUs (Intel Xeon)."]}